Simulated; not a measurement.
{"formula": "BiScO3", "space_group": "Pnma", "property": "refractive index and optical absorption", "method": {"name": "r²SCAN with spin–orbit coupling, by independent particles, with the shift that would give HSE06's gap without the coupling, and without excitons, local fields or phonons", "program": "dft", "known_error": "In our tests it missed 15 measured gaps of compounds of Tl, Pb or Bi by 0.4 eV on average, mostly too low, and eight refractive indices were 4% too high."}, "notes": ["Each transition is smeared by 0.1 eV, which limits how well an onset is placed.", "The remaining notes are on the crystal's structure and ground state.", "A crystal with this formula and space group has been made, but this one began from another, predicted structure, and needn't have the same arrangement of atoms.", "A real form can lie above another if it is made at high pressure or temperature. DFT can also misrank two forms, as r²SCAN puts rutile above anatase, and hcp Co above bcc.", "With spin–orbit coupling a gap in r²SCAN is usually too narrow, so it needn't be nearer the real one than the gap without."], "structure": {"cell": {"a": 5.866, "b": 8.035, "c": 5.549}, "sites": [["Bi", "4c", 0.0402, 0.25, 0.4898], ["Sc", "4a", 0, 0, 0], ["O", "4c", 0.4644, 0.25, 0.6166], ["O", "8d", 0.1907, 0.555, 0.6822]], "relaxed_in": "r²SCAN", "starting_structure": "a calculated one from the Alexandria database"}, "values": {"refractive_index_at_long_wavelengths": 2.43, "electronic_permittivity": 5.93, "refractive_index_at_589_nm": 2.55, "refractive_index_at_589_nm_by_polarisation": {"along a": 2.52, "along b": 2.55, "along c": 2.59}, "birefringence_at_long_wavelengths": 0.065, "birefringence_at_589_nm": 0.074, "abbe_number": 16, "onset_of_direct_absorption_at_1_per_μm_eV": 3.6, "onset_above_band_gap_eV": 0.07, "onset_of_direct_absorption_at_10_per_μm_eV": 3.8, "direct_absorption_at_589_nm_per_μm": 0, "efficiency_of_an_ideal_solar_cell_0.5_μm_thick_by_direct_absorption_percent": 0.9}, "ground_state": {"method": "r²SCAN", "program": "dft", "energy_above_hull_meV_per_atom": 36, "magnetic_order": "none"}, "notes_on_the_results": {"notes": ["Every transition is moved up by 0.66 eV, which without the coupling would make the least direct gap 4.04 eV, as in HSE06. The coupling narrows r²SCAN's least direct gap by 0.48 eV, to 2.90 eV, which the shift makes 3.56 eV. It narrows r²SCAN's band gap by 0.48 eV, and the same change turns the 4.02 eV in HSE06 into 3.53 eV.", "Some polarisation reaches 1 per μm at 3.56 eV, and at 3.69 eV all of them do, a spread of 0.13 eV. By axis, it is first reached at 3.69 eV along a, 3.56 eV along b and 3.68 eV along c.", "Up to 11 eV, the mean ε₂, smoothed, has peaks of 8.4 at 5.8 eV and 8.7 at 7.1 eV.", "Without the coupling, by the same functional and shift, absorption would reach 1 per μm at 4.11 eV, which is 0.09 eV above its band gap of 4.02 eV; the spread between polarisations would be 0.24 eV; the index at 589 nm would be 2.47; the Abbe number would be 20.8; a film's efficiency would be 0.0%.", "The remaining notes are on the crystal's structure and ground state.", "Another structure of this formula, one from the Materials Project in space group C2/c, lies 11 meV per atom below the crystal.", "Without spin–orbit coupling, a wide gap in r²SCAN of an oxide of Bi is typically within about 10% of the measured edge of absorption."]}, "run_times": {"this_property": ["r²SCAN single point (20 atoms, 36 k-points): 11 s on 4 vCPUs (AMD EPYC).", "HSE06 single point with band energies (20 atoms, 24 k-points, bands at 7 k-points): 33 s on 16 vCPUs (AMD EPYC).", "r²SCAN+SOC single point with band energies (20 atoms, 36 k-points, with a search for the band edges over many further k-points): 13 s on 16 vCPUs (AMD EPYC).", "r²SCAN+SOC single point with independent-particle optics (20 atoms, 90 k-points, 2,430-point k-mesh for the optics, 156 empty bands): 36 min on 32 vCPUs (AMD EPYC).", "r²SCAN single point with independent-particle optics (20 atoms, 90 k-points, 2,430-point k-mesh for the optics, 78 empty bands): 3.3 min on 16 vCPUs (AMD EPYC).", "r²SCAN single point with independent-particle optics (20 atoms, 72 k-points, 78 empty bands): 11 min on 4 vCPUs (AMD EPYC).", "Together these used 21 vCPU-hours."]}}